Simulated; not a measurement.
{"formula": "Ti5Si2C3", "space_group": "R-3m", "property": "optical response and colour of a metal", "method": {"name": "r²SCAN", "program": "dft", "known_error": "In our tests on 21 metals, its reflectance near 633 nm missed the measured one by 4 percentage points in the median, but by 19 to 28 in copper, TiN and AuAl₂, and in an earlier test by 38 in VN."}, "notes": ["The spectrum is that of independent particles, without local fields or spin–orbit coupling. The free electrons' damping isn't calculated, but taken as 0.1 eV. The transitions between bands are smeared by 0.1 eV, and their lifetimes, which would smooth peaks and dips, are left out.", "A reflectance is a flat surface's at normal incidence, and the colour is that of its mirror reflection in daylight. They and ε are means over polarisations. The film is free-standing and has that mean ε, and the sunlight is AM1.5G. The sphere is far smaller than the wavelength, and a value for a range is a mean over photon energy.", "The lowest plasmon is taken as the first energy at which ε₁ rises through zero with an ε₂ under 2, or under 5 if that zero is sharp. The strongest peak of energy loss can lie far higher. Over 8 eV ε₁ often grazes zero, so the plasmon can be many eV wide, and another zero could have counted. Its energy hasn't been tested against measurement."], "structure": {"cell": {"a": 3.06, "c": 45.691}, "sites": [["Ti", "3a", 0, 0, 0], ["Ti", "6c", 0, 0, 0.1921], ["Ti", "6c", 0, 0, 0.2809], ["Si", "6c", 0, 0, 0.0967], ["C", "3b", 0, 0, 0.5], ["C", "6c", 0, 0, 0.3614]], "relaxed_in": "r²SCAN", "starting_structure": "a calculated one, made by putting other elements into a structure from the Materials Project or the Crystallography Open Database and relaxing it with the learned potential PET-OMat"}, "values": {"unscreened_plasma_energy_of_free_electrons_eV": 4.13, "least_unscreened_plasma_energy_over_polarisations_eV": 2.79, "polarisation_of_plasmon_and_onset": "across c", "lowest_plasmon_eV": 20.61, "interband_onset_eV": null, "reflectance_percent": {"450 nm": 46, "550 nm": 49, "633 nm": 50, "650 nm": 51}, "permittivity_at_633_nm": {"ε1": 3.7, "ε2": 19}, "interband_ε2": {"0.5 eV": 44, "0.75 eV": 18, "1 eV": 20, "1.25 eV": 24, "1.5 eV": 24, "2 eV": 19, "3 eV": 17, "5 eV": 11}, "colour_CIELAB": {"L*": 76, "a*": 0, "b*": 3, "C*": 3}, "sunlight_absorbed_by_an_opaque_piece_percent": 47, "daylight_through_a_10_nm_film_percent": 24, "width_of_hyperbolic_range_eV": 0.0, "absorption_of_a_small_sphere_in_water_um2_per_um3": {"400 to 700 nm": 13, "700 to 1350 nm": 5.3}, "mean_interband_ε2_from_800_to_2500_nm": 23}, "ground_state": {"method": "r²SCAN", "program": "dft", "energy_above_hull_meV_per_atom": 13, "magnetic_order": "none"}, "notes_on_the_results": {"notes": ["The free electrons' plasma energy is 4.13 eV (4.7 across c and 2.8 along c). The plasmon is given for light polarised across c, where the crystal conducts best. That polarisation's ε₁ first rises through zero at 0.93 eV, but with an ε₂ of 21 that is too damped to count as a plasmon. The lowest zero that is sharp, or has little loss, is the plasmon at 20.61 eV.", "Up to 8 eV, the mean ε₂ of the transitions between bands has local peaks of 25 at 1.4 eV and 8.2 at 7.6 eV. For light polarised across c, the ε₂ of the transitions between bands is already over 1 at 0.3 eV, the lowest energy that is looked at, so no onset is given. A clear window, in which it stays under 1 just above the plasmon, is looked for only where the plasmon lies under 5 eV.", "The absorption of a small sphere of it in water has no strong, clear peak between 0.5 and 5 eV, but rises to 44 μm² per μm³ by 5 eV. The sphere's plasmon needs ε₁ near −3.5 and a small ε₂.", "From 4.54 eV to 5.62 eV, ε₁ is negative for one polarisation and positive for another, and that is the widest of several such stretches. But to count as hyperbolic it has to be larger in size than ε₂ in both, and no such range is 0.05 eV wide. Within that stretch it comes nearest at 5.35 eV, where ε is −2.3 + 10i across c and 2.9 + 13i along c."]}, "run_times": {"this_property": ["r²SCAN single point with independent-particle optics (10 atoms, 529 k-points, 65 empty bands): 14 min on 4 vCPUs (AMD EPYC)."]}}